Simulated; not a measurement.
{"material": "amorphous Ga₀.₉Sr₀.₁O₁.₄₅ on GaN", "family": "amorphous insulators on GaN and silicon carbide", "design": {"channel": "GaN", "host": "Ga", "guest": "Sr", "share": 0.1, "nitrogen": 0}, "what": "one periodic stack of amorphous Ga₀.₉Sr₀.₁O₁.₄₅ and GaN(0001), with two interfaces", "formula": "Ga166Sr5H18N120O83", "method": "Quenched from the melt with the learned potential PET-MAD, and partly relaxed in r²SCAN with the channel's inner planes held. The barriers use this stack's line-up, HSE06 edges for the channel, and dielectric-dependent PBE0 edges for the vibrating glass. The channel is two mirrored halves, whose backs are capped with hydrogen and face each other across a gap.", "check_against_measurements": {"summary": "Barriers for holes were compared with 18 photoemission values from three groups, mostly of simple oxides on GaN. A change of insulator within one group's values was 0.63 eV off, against 1.03 eV for predicting no change, but among the metal oxides alone it was hardly better than predicting no change. Barriers for electrons failed the same check (1.6 eV off, no better than no change), and oxynitrides, the interface's own dipole and the other properties are unchecked.", "properties": {"barrier for holes": {"bar": "missed, with an error in a change of 0.63 eV, where 0.5 was allowed and predicting no change gives 1.03", "least_change_taken_as_resolved": "0.65 eV"}}, "failed": {"barrier for electrons": "an error in a change of 1.63 eV, against a bar of 0.50 and 1.60 for predicting no change"}}, "known_limit": "Against 12 measured cases on GaN and SiC, ten of this method's conduction edges were within about 0.8 eV, as often high as low. MgO's was about 3 eV too low, and that of an oxide of Al and Ti 1.5 eV too high. So a change in the barrier for electrons between insulators was no better than predicting none.", "caveats": ["By our own rule, a cell is partly crystallised if its cations' strongest Bragg peak is over half a perfect crystal's. Glassy ones have 0.15 to 0.4 of it, and some lie between.", "The hybrid's gaps of these glasses can miss those of real films by about 2 eV either way. Silica's is 9.9 eV against a measured 8.9 (Afanas'ev and Stesmans, 2000), and MgO's barriers on GaN are 2.3 eV for holes and 0.1 for electrons, against a measured 1.2 and 2.8 (Supardan and colleagues, 2019)."], "against_photoemission": "This very pair wasn't compared. In the check's Ga₂O₃ on GaN, the insulator's conduction edge over the channel's valence edge is 0.38 eV below one group's measured value, and the barrier for holes is within 0.1 eV of one group's measured value. This design may miss by another amount.", "quench_ps": 13.8, "partly_crystallised": false, "strongest_bragg_peak_of_the_cations": 0.211, "barriers_ev": {"electrons": 0.277, "holes": 1.455}, "r2scan_gap_at_one_k_point_ev": 2.38, "largest_force_left_ev_angstrom": 0.129, "structure_from_learned_potential": {"lattice_angstrom": [[9.567, 5.524, 0.0], [-9.567, 5.524, 0.0], [0.0, 0.0, 48.056]], "sites_fractional": [["Ga", 0.0071, 0.5045, 0.5846], ["Ga", 0.165, 0.8335, 0.5833], ["Ga", 0.0091, 0.0058, 0.583], ["Ga", 0.1714, 0.3327, 0.5865], ["Ga", 0.338, 0.6666, 0.5839], ["Ga", 0.3434, 0.1704, 0.5827], ["Ga", 0.5051, 0.5043, 0.5857], ["Ga", 0.6745, 0.8434, 0.5845], ["Ga", 0.4981, 0.9955, 0.5827], ["Ga", 0.6724, 0.3358, 0.5829], ["Ga", 0.8328, 0.6653, 0.5834], ["Ga", 0.8411, 0.1743, 0.581], ["N", 0.1723, 0.6704, 0.5712], ["N", 0.3332, 0.9978, 0.5696], ["N", 0.1764, 0.1726, 0.5702], ["N", 0.3356, 0.4987, 0.5715], ["N", 0.5042, 0.8329, 0.5703], ["N", 0.5076, 0.3398, 0.5707], ["N", 0.6688, 0.673, 0.5714], ["N", 0.8409, 0.0049, 0.5704], ["N", 0.6668, 0.1646, 0.57], ["N", 0.8387, 0.501, 0.5701], ["N", 0.9986, 0.8334, 0.5701], ["N", 0.0113, 0.341, 0.5701], ["Ga", 0.1674, 0.667, 0.5302], ["Ga", 0.3329, 0.9994, 0.5295], ["Ga", 0.1681, 0.1684, 0.5299], ["Ga", 0.3332, 0.4989, 0.5307], ["Ga", 0.5005, 0.8329, 0.5298], ["Ga", 0.501, 0.3347, 0.53], ["Ga", 0.6665, 0.6673, 0.5305], ["Ga", 0.8341, 0.9999, 0.5297], ["Ga", 0.6662, 0.1662, 0.5295], ["Ga", 0.8343, 0.5001, 0.5298], ["Ga", 0.9996, 0.8332, 0.5297], ["Ga", 0.003, 0.3354, 0.5299], ["N", 0.0, 0.5, 0.5165], ["N", 0.1667, 0.8333, 0.5165], ["N", 0.0, 0.0, 0.5165], ["N", 0.1667, 0.3333, 0.5165], ["N", 0.3333, 0.6667, 0.5165], ["N", 0.3333, 0.1667, 0.5165], ["N", 0.5, 0.5, 0.5165], ["N", 0.6667, 0.8333, 0.5165], ["N", 0.5, 0.0, 0.5165], ["N", 0.6667, 0.3333, 0.5165], ["N", 0.8333, 0.6667, 0.5165], ["N", 0.8333, 0.1667, 0.5165], ["Ga", 0.0, 0.5, 0.4758], ["Ga", 0.1667, 0.8333, 0.4758], ["Ga", 0.0, 0.0, 0.4758], ["Ga", 0.1667, 0.3333, 0.4758], ["Ga", 0.3333, 0.6667, 0.4758], ["Ga", 0.3333, 0.1667, 0.4758], ["Ga", 0.5, 0.5, 0.4758], ["Ga", 0.6667, 0.8333, 0.4758], ["Ga", 0.5, 0.0, 0.4758], ["Ga", 0.6667, 0.3333, 0.4758], ["Ga", 0.8333, 0.6667, 0.4758], ["Ga", 0.8333, 0.1667, 0.4758], ["N", 0.1667, 0.6667, 0.4624], ["N", 0.3333, 1.0, 0.4624], ["N", 0.1667, 0.1667, 0.4624], ["N", 0.3333, 0.5, 0.4624], ["N", 0.5, 0.8333, 0.4624], ["N", 0.5, 0.3333, 0.4624], ["N", 0.6667, 0.6667, 0.4624], ["N", 0.8333, 1.0, 0.4624], ["N", 0.6667, 0.1667, 0.4624], ["N", 0.8333, 0.5, 0.4624], ["N", 0.0, 0.8333, 0.4624], ["N", 1.0, 0.3333, 0.4624], ["Ga", 0.1667, 0.6667, 0.4217], ["Ga", 0.3333, 1.0, 0.4217], ["Ga", 0.1667, 0.1667, 0.4217], ["Ga", 0.3333, 0.5, 0.4217], ["Ga", 0.5, 0.8333, 0.4217], ["Ga", 0.5, 0.3333, 0.4217], ["Ga", 0.6667, 0.6667, 0.4217], ["Ga", 0.8333, 1.0, 0.4217], ["Ga", 0.6667, 0.1667, 0.4217], ["Ga", 0.8333, 0.5, 0.4217], ["Ga", 0.0, 0.8333, 0.4217], ["Ga", 1.0, 0.3333, 0.4217], ["N", 0.0, 0.5, 0.4084], ["N", 0.1667, 0.8333, 0.4084], ["N", 0.0, 0.0, 0.4084], ["N", 0.1667, 0.3333, 0.4084], ["N", 0.3333, 0.6667, 0.4084], ["N", 0.3333, 0.1667, 0.4084], ["N", 0.5, 0.5, 0.4084], ["N", 0.6667, 0.8333, 0.4084], ["N", 0.5, 0.0, 0.4084], ["N", 0.6667, 0.3333, 0.4084], ["N", 0.8333, 0.6667, 0.4084], ["N", 0.8333, 0.1667, 0.4084], ["Ga", 0.0, 0.5, 0.3677], ["Ga", 0.1667, 0.8333, 0.3677], ["Ga", 0.0, 0.0, 0.3677], ["Ga", 0.1667, 0.3333, 0.3677], ["Ga", 0.3333, 0.6667, 0.3677], ["Ga", 0.3333, 0.1667, 0.3677], ["Ga", 0.5, 0.5, 0.3677], ["Ga", 0.6667, 0.8333, 0.3677], ["Ga", 0.5, 0.0, 0.3677], ["Ga", 0.6667, 0.3333, 0.3677], ["Ga", 0.8333, 0.6667, 0.3677], ["Ga", 0.8333, 0.1667, 0.3677], ["N", 0.1667, 0.6667, 0.3544], ["N", 0.3333, 1.0, 0.3544], ["N", 0.1667, 0.1667, 0.3544], ["N", 0.3333, 0.5, 0.3544], ["N", 0.5, 0.8333, 0.3544], ["N", 0.5, 0.3333, 0.3544], ["N", 0.6667, 0.6667, 0.3544], ["N", 0.8333, 1.0, 0.3544], ["N", 0.6667, 0.1667, 0.3544], ["N", 0.8333, 0.5, 0.3544], ["N", 0.0, 0.8333, 0.3544], ["N", 1.0, 0.3333, 0.3544], ["H", 0.3333, 1.0, 0.3331], ["H", 0.1667, 0.1667, 0.3331], ["H", 0.3333, 0.5, 0.3331], ["H", 0.5, 0.8333, 0.3331], ["H", 0.6667, 0.6667, 0.3331], ["H", 0.6667, 0.1667, 0.3331], ["H", 0.8333, 0.5, 0.3331], ["H", 0.0, 0.8333, 0.3331], ["H", 1.0, 0.3333, 0.3331], ["Ga", 0.0004, 0.4932, 0.0016], ["Ga", 0.159, 0.825, 0.9989], ["Ga", 0.9956, 0.9926, 0.0012], ["Ga", 0.1645, 0.3262, 0.0024], ["Ga", 0.3266, 0.6562, 0.9962], ["Ga", 0.3318, 0.1608, 0.0018], ["Ga", 0.5018, 0.4968, 0.0017], ["Ga", 0.6619, 0.8208, 0.0007], ["Ga", 0.4913, 0.9945, 0.9953], ["Ga", 0.6692, 0.3289, 0.9984], ["Ga", 0.8321, 0.659, 0.0036], ["Ga", 0.8284, 0.1591, 0.9995], ["N", 0.167, 0.6622, 0.0127], ["N", 0.3286, 0.9921, 0.0126], ["N", 0.1635, 0.1592, 0.014], ["N", 0.333, 0.4969, 0.0134], ["N", 0.4939, 0.827, 0.0099], ["N", 0.5015, 0.3287, 0.0133], ["N", 0.6649, 0.6601, 0.0151], ["N", 0.8275, 0.9913, 0.0136], ["N", 0.6588, 0.1567, 0.0119], ["N", 0.8343, 0.4923, 0.0146], ["N", 0.9969, 0.8284, 0.0145], ["N", 0.9967, 0.3247, 0.0138], ["Ga", 0.1675, 0.6666, 0.0534], ["Ga", 0.3333, 0.9983, 0.0534], ["Ga", 0.1663, 0.1655, 0.0545], ["Ga", 0.3337, 0.501, 0.0539], ["Ga", 0.4984, 0.8329, 0.0524], ["Ga", 0.5012, 0.333, 0.0539], ["Ga", 0.6664, 0.6663, 0.0551], ["Ga", 0.8326, 0.9992, 0.054], ["Ga", 0.6649, 0.1648, 0.0528], ["Ga", 0.8332, 0.4981, 0.0546], ["Ga", 0.0006, 0.8332, 0.0545], ["Ga", 0.999, 0.3319, 0.0543], ["N", 0.0, 0.5, 0.0674], ["N", 0.1667, 0.8333, 0.0674], ["N", 0.0, 0.0, 0.0674], ["N", 0.1667, 0.3333, 0.0674], ["N", 0.3333, 0.6667, 0.0674], ["N", 0.3333, 0.1667, 0.0674], ["N", 0.5, 0.5, 0.0674], ["N", 0.6667, 0.8333, 0.0674], ["N", 0.5, 0.0, 0.0674], ["N", 0.6667, 0.3333, 0.0674], ["N", 0.8333, 0.6667, 0.0674], ["N", 0.8333, 0.1667, 0.0674], ["Ga", 0.0, 0.5, 0.1081], ["Ga", 0.1667, 0.8333, 0.1081], ["Ga", 0.0, 0.0, 0.1081], ["Ga", 0.1667, 0.3333, 0.1081], ["Ga", 0.3333, 0.6667, 0.1081], ["Ga", 0.3333, 0.1667, 0.1081], ["Ga", 0.5, 0.5, 0.1081], ["Ga", 0.6667, 0.8333, 0.1081], ["Ga", 0.5, 0.0, 0.1081], ["Ga", 0.6667, 0.3333, 0.1081], ["Ga", 0.8333, 0.6667, 0.1081], ["Ga", 0.8333, 0.1667, 0.1081], ["N", 0.1667, 0.6667, 0.1214], ["N", 0.3333, 1.0, 0.1214], ["N", 0.1667, 0.1667, 0.1214], ["N", 0.3333, 0.5, 0.1214], ["N", 0.5, 0.8333, 0.1214], ["N", 0.5, 0.3333, 0.1214], ["N", 0.6667, 0.6667, 0.1214], ["N", 0.8333, 1.0, 0.1214], ["N", 0.6667, 0.1667, 0.1214], ["N", 0.8333, 0.5, 0.1214], ["N", 0.0, 0.8333, 0.1214], ["N", 1.0, 0.3333, 0.1214], ["Ga", 0.1667, 0.6667, 0.1621], ["Ga", 0.3333, 1.0, 0.1621], ["Ga", 0.1667, 0.1667, 0.1621], ["Ga", 0.3333, 0.5, 0.1621], ["Ga", 0.5, 0.8333, 0.1621], ["Ga", 0.5, 0.3333, 0.1621], ["Ga", 0.6667, 0.6667, 0.1621], ["Ga", 0.8333, 1.0, 0.1621], ["Ga", 0.6667, 0.1667, 0.1621], ["Ga", 0.8333, 0.5, 0.1621], ["Ga", 0.0, 0.8333, 0.1621], ["Ga", 1.0, 0.3333, 0.1621], ["N", 0.0, 0.5, 0.1755], ["N", 0.1667, 0.8333, 0.1755], ["N", 0.0, 0.0, 0.1755], ["N", 0.1667, 0.3333, 0.1755], ["N", 0.3333, 0.6667, 0.1755], ["N", 0.3333, 0.1667, 0.1755], ["N", 0.5, 0.5, 0.1755], ["N", 0.6667, 0.8333, 0.1755], ["N", 0.5, 0.0, 0.1755], ["N", 0.6667, 0.3333, 0.1755], ["N", 0.8333, 0.6667, 0.1755], ["N", 0.8333, 0.1667, 0.1755], ["Ga", 0.0, 0.5, 0.2162], ["Ga", 0.1667, 0.8333, 0.2162], ["Ga", 0.0, 0.0, 0.2162], ["Ga", 0.1667, 0.3333, 0.2162], ["Ga", 0.3333, 0.6667, 0.2162], ["Ga", 0.3333, 0.1667, 0.2162], ["Ga", 0.5, 0.5, 0.2162], ["Ga", 0.6667, 0.8333, 0.2162], ["Ga", 0.5, 0.0, 0.2162], ["Ga", 0.6667, 0.3333, 0.2162], ["Ga", 0.8333, 0.6667, 0.2162], ["Ga", 0.8333, 0.1667, 0.2162], ["N", 0.1667, 0.6667, 0.2295], ["N", 0.3333, 1.0, 0.2295], ["N", 0.1667, 0.1667, 0.2295], ["N", 0.3333, 0.5, 0.2295], ["N", 0.5, 0.8333, 0.2295], ["N", 0.5, 0.3333, 0.2295], ["N", 0.6667, 0.6667, 0.2295], ["N", 0.8333, 1.0, 0.2295], ["N", 0.6667, 0.1667, 0.2295], ["N", 0.8333, 0.5, 0.2295], ["N", 0.0, 0.8333, 0.2295], ["N", 1.0, 0.3333, 0.2295], ["H", 0.3333, 1.0, 0.2507], ["H", 0.1667, 0.1667, 0.2507], ["H", 0.3333, 0.5, 0.2507], ["H", 0.5, 0.8333, 0.2507], ["H", 0.6667, 0.6667, 0.2507], ["H", 0.6667, 0.1667, 0.2507], ["H", 0.8333, 0.5, 0.2507], ["H", 0.0, 0.8333, 0.2507], ["H", 1.0, 0.3333, 0.2507], ["O", 0.9525, 0.2055, 0.8243], ["O", 0.9281, 0.4079, 0.6719], ["O", 0.099, 0.5115, 0.7814], ["O", 0.4706, 0.27, 0.7226], ["O", 0.8801, 0.5879, 0.796], ["O", 0.6951, 0.1428, 0.6585], ["Ga", 0.8398, 0.3349, 0.639], ["O", 0.0023, 0.4799, 0.9624], ["O", 0.8068, 0.139, 0.8778], ["O", 0.4301, 0.6077, 0.719], ["Ga", 0.5409, 0.9122, 0.7959], ["O", 0.8285, 0.7948, 0.8169], ["O", 0.9926, 0.7976, 0.87], ["O", 0.3706, 0.1489, 0.6202], ["Ga", 0.2663, 0.8412, 0.8424], ["Ga", 0.7084, 0.4997, 0.7773], ["Ga", 0.3135, 0.8808, 0.7497], ["O", 0.6317, 0.0815, 0.7765], ["Ga", 0.3695, 0.0732, 0.9372], ["O", 0.239, 0.5384, 0.6698], ["O", 0.8136, 0.6266, 0.9658], ["O", 0.5862, 0.4396, 0.8081], ["Ga", 0.2031, 0.449, 0.7632], ["O", 0.6859, 0.6376, 0.7607], ["O", 0.8678, 0.5089, 0.9108], ["Ga", 0.5327, 0.6812, 0.7527], ["O", 0.6618, 0.8419, 0.7241], ["Ga", 0.6842, 0.6436, 0.9432], ["O", 0.4554, 0.9865, 0.9561], ["O", 0.5181, 0.6509, 0.83], ["O", 0.2759, 0.0036, 0.8548], ["O", 0.5433, 0.6844, 0.6619], ["Ga", 0.0341, 0.8723, 0.9408], ["O", 0.3061, 0.9566, 0.714], ["O", 0.8468, 0.7639, 0.6675], ["O", 0.9977, 0.053, 0.9044], ["O", 0.3163, 0.7401, 0.8668], ["Ga", 0.3538, 0.4998, 0.6437], ["O", 0.3785, 0.0715, 0.7626], ["O", 0.1849, 0.3353, 0.9638], ["O", 0.8292, 0.1359, 0.9622], ["Ga", 0.1387, 0.2431, 0.8998], ["Ga", 0.6657, 0.3925, 0.8386], ["O", 0.4467, 0.8329, 0.7567], ["O", 0.3421, 0.3756, 0.677], ["Ga", 0.856, 0.5025, 0.9481], ["O", 0.3014, 0.2671, 0.8164], ["O", 0.8644, 0.1221, 0.7476], ["Ga", 0.4756, 0.0234, 0.6941], ["Sr", 0.4469, 0.8054, 0.9237], ["Ga", 0.8172, 0.986, 0.8893], ["O", 0.1167, 0.2655, 0.7782], ["O", 0.1675, 0.0667, 0.6684], ["O", 0.5049, 0.3215, 0.8617], ["O", 0.0975, 0.3747, 0.9113], ["Ga", 0.1152, 0.978, 0.8818], ["Ga", 0.8046, 0.8074, 0.779], ["O", 0.7423, 0.8202, 0.8722], ["O", 0.4796, 0.9725, 0.6216], ["O", 0.7255, 0.2717, 0.8293], ["O", 0.0494, 0.0322, 0.6203], ["Ga", 0.4305, 0.4715, 0.8099], ["Ga", 0.7823, 0.1483, 0.8414], ["Ga", 0.0974, 0.1678, 0.6492], ["Ga", 0.3324, 0.1896, 0.8472], ["Ga", 0.5087, 0.3538, 0.9004], ["Ga", 0.0225, 0.1079, 0.7545], ["O", 0.13, 0.7714, 0.7558], ["O", 0.464, 0.1533, 0.672], ["Ga", 0.8151, 0.9744, 0.9489], ["O", 0.8128, 0.6396, 0.6211], ["O", 0.0744, 0.7099, 0.671], ["O", 0.9589, 0.9225, 0.7609], ["O", 0.9333, 0.1131, 0.6677], ["O", 0.509, 0.5129, 0.6239], ["Ga", 0.6742, 0.617, 0.6514], ["O", 0.3567, 0.6633, 0.6223], ["O", 0.614, 0.0961, 0.7219], ["O", 0.3342, 0.1791, 0.9631], ["O", 0.3027, 0.6271, 0.9572], ["O", 0.9994, 0.5051, 0.6229], ["Ga", 0.1354, 0.2811, 0.8176], ["Ga", 0.3542, 0.6555, 0.8376], ["Ga", 0.5392, 0.7577, 0.6957], ["O", 0.7908, 0.5602, 0.8552], ["O", 0.706, 0.3382, 0.9612], ["O", 0.6333, 0.5399, 0.9092], ["Ga", 0.6906, 0.81, 0.8368], ["O", 0.6499, 0.8382, 0.7783], ["Ga", 0.3467, 0.3449, 0.9505], ["O", 0.6426, 0.468, 0.6727], ["O", 0.4809, 0.8726, 0.6775], ["O", 0.6782, 0.8911, 0.6234], ["O", 0.1349, 0.8356, 0.6218], ["Ga", 0.9639, 0.7308, 0.6451], ["O", 0.2621, 0.4691, 0.8271], ["O", 0.1304, 0.8136, 0.9618], ["O", 0.331, 0.3243, 0.9128], ["O", 0.5083, 0.4999, 0.9625], ["O", 0.6639, 0.9625, 0.828], ["O", 0.1955, 0.3335, 0.6262], ["Ga", 0.6709, 0.9861, 0.7463], ["Sr", 0.0192, 0.861, 0.7061], ["Ga", 0.7895, 0.0574, 0.6429], ["O", 0.3715, 0.8084, 0.8142], ["Ga", 0.3031, 0.1186, 0.7313], ["O", 0.976, 0.9768, 0.9624], ["Ga", 0.9235, 0.708, 0.833], ["O", 0.1415, 0.1144, 0.727], ["O", 0.3928, 0.5275, 0.7744], ["Ga", 0.1445, 0.4628, 0.9448], ["Ga", 0.4837, 0.3293, 0.6857], ["O", 0.1944, 0.9759, 0.9169], ["O", 0.1406, 0.3973, 0.7272], ["Sr", 0.87, 0.2972, 0.7852], ["O", 0.8638, 0.7703, 0.9216], ["Ga", 0.2762, 0.4606, 0.7013], ["Ga", 0.07, 0.6592, 0.7859], ["Sr", 0.876, 0.2325, 0.7031], ["Ga", 0.5654, 0.1843, 0.7515], ["O", 0.1024, 0.745, 0.8218], ["Ga", 0.0895, 0.5609, 0.6598], ["O", 0.7018, 0.9568, 0.9194], ["O", 0.8765, 0.2056, 0.6183], ["Ga", 0.2057, 0.0129, 0.6359], ["O", 0.6779, 0.3134, 0.6212], ["O", 0.5077, 0.1975, 0.9136], ["O", 0.6721, 0.7934, 0.9619], ["O", 0.1795, 0.1667, 0.868], ["Ga", 0.5385, 0.1497, 0.638], ["Sr", 0.7475, 0.2187, 0.9208], ["Ga", 0.8352, 0.6408, 0.8922], ["Ga", 0.4952, 0.8222, 0.6397], ["O", 0.7106, 0.3562, 0.7596]]}, "structure_after_r2scan": {"lattice_angstrom": [[9.567, 5.524, 0.0], [-9.567, 5.524, 0.0], [0.0, 0.0, 48.056]], "sites_fractional": [["Ga", 0.0056, 0.5055, 0.5844], ["Ga", 0.1633, 0.8352, 0.5838], ["Ga", 0.0073, 0.007, 0.5833], ["Ga", 0.1698, 0.3339, 0.5862], ["Ga", 0.3361, 0.6679, 0.5836], ["Ga", 0.3415, 0.1713, 0.5826], ["Ga", 0.5032, 0.5059, 0.586], ["Ga", 0.6724, 0.8443, 0.5847], ["Ga", 0.4965, 0.9969, 0.5827], ["Ga", 0.6706, 0.3366, 0.5829], ["Ga", 0.8305, 0.6658, 0.5835], ["Ga", 0.8394, 0.175, 0.5809], ["N", 0.1706, 0.6721, 0.5712], ["N", 0.3316, 0.9989, 0.5697], ["N", 0.1747, 0.1732, 0.5703], ["N", 0.3343, 0.5, 0.5714], ["N", 0.5028, 0.8343, 0.5703], ["N", 0.5061, 0.3413, 0.5709], ["N", 0.6668, 0.6737, 0.5714], ["N", 0.8393, 0.0056, 0.5705], ["N", 0.6654, 0.1656, 0.57], ["N", 0.8371, 0.5019, 0.5702], ["N", 0.997, 0.8345, 0.5703], ["N", 0.0097, 0.3417, 0.5701], ["Ga", 0.1672, 0.6674, 0.5302], ["Ga", 0.3327, 0.9994, 0.5295], ["Ga", 0.1679, 0.1684, 0.5299], ["Ga", 0.3331, 0.4991, 0.5307], ["Ga", 0.5005, 0.8332, 0.5298], ["Ga", 0.5009, 0.3351, 0.5301], ["Ga", 0.6662, 0.6675, 0.5305], ["Ga", 0.834, 0.9999, 0.5298], ["Ga", 0.666, 0.1664, 0.5295], ["Ga", 0.8342, 0.5003, 0.5298], ["Ga", 0.9994, 0.8334, 0.5299], ["Ga", 0.0029, 0.3356, 0.5298], ["N", 0.0, 0.5, 0.5165], ["N", 0.1667, 0.8333, 0.5165], ["N", 0.0, 0.0, 0.5165], ["N", 0.1667, 0.3333, 0.5165], ["N", 0.3333, 0.6667, 0.5165], ["N", 0.3333, 0.1667, 0.5165], ["N", 0.5, 0.5, 0.5165], ["N", 0.6667, 0.8333, 0.5165], ["N", 0.5, 0.0, 0.5165], ["N", 0.6667, 0.3333, 0.5165], ["N", 0.8333, 0.6667, 0.5165], ["N", 0.8333, 0.1667, 0.5165], ["Ga", 0.0, 0.5, 0.4758], ["Ga", 0.1667, 0.8333, 0.4758], ["Ga", 0.0, 0.0, 0.4758], ["Ga", 0.1667, 0.3333, 0.4758], ["Ga", 0.3333, 0.6667, 0.4758], ["Ga", 0.3333, 0.1667, 0.4758], ["Ga", 0.5, 0.5, 0.4758], ["Ga", 0.6667, 0.8333, 0.4758], ["Ga", 0.5, 0.0, 0.4758], ["Ga", 0.6667, 0.3333, 0.4758], ["Ga", 0.8333, 0.6667, 0.4758], ["Ga", 0.8333, 0.1667, 0.4758], ["N", 0.1667, 0.6667, 0.4624], ["N", 0.3333, 1.0, 0.4624], ["N", 0.1667, 0.1667, 0.4624], ["N", 0.3333, 0.5, 0.4624], ["N", 0.5, 0.8333, 0.4624], ["N", 0.5, 0.3333, 0.4624], ["N", 0.6667, 0.6667, 0.4624], ["N", 0.8333, 1.0, 0.4624], ["N", 0.6667, 0.1667, 0.4624], ["N", 0.8333, 0.5, 0.4624], ["N", 0.0, 0.8333, 0.4624], ["N", 1.0, 0.3333, 0.4624], ["Ga", 0.1667, 0.6667, 0.4217], ["Ga", 0.3333, 1.0, 0.4217], ["Ga", 0.1667, 0.1667, 0.4217], ["Ga", 0.3333, 0.5, 0.4217], ["Ga", 0.5, 0.8333, 0.4217], ["Ga", 0.5, 0.3333, 0.4217], ["Ga", 0.6667, 0.6667, 0.4217], ["Ga", 0.8333, 1.0, 0.4217], ["Ga", 0.6667, 0.1667, 0.4217], ["Ga", 0.8333, 0.5, 0.4217], ["Ga", 0.0, 0.8333, 0.4217], ["Ga", 1.0, 0.3333, 0.4217], ["N", 0.0, 0.5, 0.4084], ["N", 0.1667, 0.8333, 0.4084], ["N", 0.0, 0.0, 0.4084], ["N", 0.1667, 0.3333, 0.4084], ["N", 0.3333, 0.6667, 0.4084], ["N", 0.3333, 0.1667, 0.4084], ["N", 0.5, 0.5, 0.4084], ["N", 0.6667, 0.8333, 0.4084], ["N", 0.5, 0.0, 0.4084], ["N", 0.6667, 0.3333, 0.4084], ["N", 0.8333, 0.6667, 0.4084], ["N", 0.8333, 0.1667, 0.4084], ["Ga", 0.0, 0.5, 0.3677], ["Ga", 0.1667, 0.8333, 0.3677], ["Ga", 0.0, 0.0, 0.3677], ["Ga", 0.1667, 0.3333, 0.3677], ["Ga", 0.3333, 0.6667, 0.3677], ["Ga", 0.3333, 0.1667, 0.3677], ["Ga", 0.5, 0.5, 0.3677], ["Ga", 0.6667, 0.8333, 0.3677], ["Ga", 0.5, 0.0, 0.3677], ["Ga", 0.6667, 0.3333, 0.3677], ["Ga", 0.8333, 0.6667, 0.3677], ["Ga", 0.8333, 0.1667, 0.3677], ["N", 0.1667, 0.6667, 0.3544], ["N", 0.3333, 1.0, 0.3544], ["N", 0.1667, 0.1667, 0.3544], ["N", 0.3333, 0.5, 0.3544], ["N", 0.5, 0.8333, 0.3544], ["N", 0.5, 0.3333, 0.3544], ["N", 0.6667, 0.6667, 0.3544], ["N", 0.8333, 1.0, 0.3544], ["N", 0.6667, 0.1667, 0.3544], ["N", 0.8333, 0.5, 0.3544], ["N", 0.0, 0.8333, 0.3544], ["N", 1.0, 0.3333, 0.3544], ["H", 0.3333, 1.0, 0.3331], ["H", 0.1667, 0.1667, 0.3331], ["H", 0.3333, 0.5, 0.3331], ["H", 0.5, 0.8333, 0.3331], ["H", 0.6667, 0.6667, 0.3331], ["H", 0.6667, 0.1667, 0.3331], ["H", 0.8333, 0.5, 0.3331], ["H", 0.0, 0.8333, 0.3331], ["H", 1.0, 0.3333, 0.3331], ["Ga", 0.9988, 0.4969, 0.0017], ["Ga", 0.1632, 0.8333, 0.9991], ["Ga", 0.9943, 0.9952, 0.0008], ["Ga", 0.1624, 0.329, 0.0027], ["Ga", 0.3274, 0.6604, 0.9964], ["Ga", 0.33, 0.1644, 0.0025], ["Ga", 0.5008, 0.4997, 0.0019], ["Ga", 0.6644, 0.8258, 0.9997], ["Ga", 0.4914, 0.9976, 0.9955], ["Ga", 0.6672, 0.3318, 0.9989], ["Ga", 0.8322, 0.6621, 0.0029], ["Ga", 0.8273, 0.1602, 0.9997], ["N", 0.1667, 0.6671, 0.0124], ["N", 0.3309, 0.9974, 0.0131], ["N", 0.1613, 0.1619, 0.0143], ["N", 0.3321, 0.4998, 0.0135], ["N", 0.4954, 0.8302, 0.0099], ["N", 0.5004, 0.3317, 0.0136], ["N", 0.6657, 0.6631, 0.0147], ["N", 0.8277, 0.9941, 0.0139], ["N", 0.6588, 0.1604, 0.012], ["N", 0.8327, 0.4955, 0.0145], ["N", 0.998, 0.8308, 0.0141], ["N", 0.9951, 0.3282, 0.0138], ["Ga", 0.1675, 0.6674, 0.0534], ["Ga", 0.3338, 0.9991, 0.0537], ["Ga", 0.1657, 0.1657, 0.0546], ["Ga", 0.3336, 0.5012, 0.054], ["Ga", 0.4989, 0.8334, 0.0523], ["Ga", 0.5011, 0.3335, 0.0541], ["Ga", 0.6667, 0.6669, 0.0548], ["Ga", 0.8325, 0.9993, 0.054], ["Ga", 0.6647, 0.1652, 0.0529], ["Ga", 0.833, 0.4988, 0.0546], ["Ga", 0.0005, 0.8335, 0.0543], ["Ga", 0.9986, 0.3322, 0.0543], ["N", 0.0, 0.5, 0.0674], ["N", 0.1667, 0.8333, 0.0674], ["N", 0.0, 0.0, 0.0674], ["N", 0.1667, 0.3333, 0.0674], ["N", 0.3333, 0.6667, 0.0674], ["N", 0.3333, 0.1667, 0.0674], ["N", 0.5, 0.5, 0.0674], ["N", 0.6667, 0.8333, 0.0674], ["N", 0.5, 0.0, 0.0674], ["N", 0.6667, 0.3333, 0.0674], ["N", 0.8333, 0.6667, 0.0674], ["N", 0.8333, 0.1667, 0.0674], ["Ga", 0.0, 0.5, 0.1081], ["Ga", 0.1667, 0.8333, 0.1081], ["Ga", 0.0, 0.0, 0.1081], ["Ga", 0.1667, 0.3333, 0.1081], ["Ga", 0.3333, 0.6667, 0.1081], ["Ga", 0.3333, 0.1667, 0.1081], ["Ga", 0.5, 0.5, 0.1081], ["Ga", 0.6667, 0.8333, 0.1081], ["Ga", 0.5, 0.0, 0.1081], ["Ga", 0.6667, 0.3333, 0.1081], ["Ga", 0.8333, 0.6667, 0.1081], ["Ga", 0.8333, 0.1667, 0.1081], ["N", 0.1667, 0.6667, 0.1214], ["N", 0.3333, 1.0, 0.1214], ["N", 0.1667, 0.1667, 0.1214], ["N", 0.3333, 0.5, 0.1214], ["N", 0.5, 0.8333, 0.1214], ["N", 0.5, 0.3333, 0.1214], ["N", 0.6667, 0.6667, 0.1214], ["N", 0.8333, 1.0, 0.1214], ["N", 0.6667, 0.1667, 0.1214], ["N", 0.8333, 0.5, 0.1214], ["N", 0.0, 0.8333, 0.1214], ["N", 1.0, 0.3333, 0.1214], ["Ga", 0.1667, 0.6667, 0.1621], ["Ga", 0.3333, 1.0, 0.1621], ["Ga", 0.1667, 0.1667, 0.1621], ["Ga", 0.3333, 0.5, 0.1621], ["Ga", 0.5, 0.8333, 0.1621], ["Ga", 0.5, 0.3333, 0.1621], ["Ga", 0.6667, 0.6667, 0.1621], ["Ga", 0.8333, 1.0, 0.1621], ["Ga", 0.6667, 0.1667, 0.1621], ["Ga", 0.8333, 0.5, 0.1621], ["Ga", 0.0, 0.8333, 0.1621], ["Ga", 1.0, 0.3333, 0.1621], ["N", 0.0, 0.5, 0.1755], ["N", 0.1667, 0.8333, 0.1755], ["N", 0.0, 0.0, 0.1755], ["N", 0.1667, 0.3333, 0.1755], ["N", 0.3333, 0.6667, 0.1755], ["N", 0.3333, 0.1667, 0.1755], ["N", 0.5, 0.5, 0.1755], ["N", 0.6667, 0.8333, 0.1755], ["N", 0.5, 0.0, 0.1755], ["N", 0.6667, 0.3333, 0.1755], ["N", 0.8333, 0.6667, 0.1755], ["N", 0.8333, 0.1667, 0.1755], ["Ga", 0.0, 0.5, 0.2162], ["Ga", 0.1667, 0.8333, 0.2162], ["Ga", 0.0, 0.0, 0.2162], ["Ga", 0.1667, 0.3333, 0.2162], ["Ga", 0.3333, 0.6667, 0.2162], ["Ga", 0.3333, 0.1667, 0.2162], ["Ga", 0.5, 0.5, 0.2162], ["Ga", 0.6667, 0.8333, 0.2162], ["Ga", 0.5, 0.0, 0.2162], ["Ga", 0.6667, 0.3333, 0.2162], ["Ga", 0.8333, 0.6667, 0.2162], ["Ga", 0.8333, 0.1667, 0.2162], ["N", 0.1667, 0.6667, 0.2295], ["N", 0.3333, 1.0, 0.2295], ["N", 0.1667, 0.1667, 0.2295], ["N", 0.3333, 0.5, 0.2295], ["N", 0.5, 0.8333, 0.2295], ["N", 0.5, 0.3333, 0.2295], ["N", 0.6667, 0.6667, 0.2295], ["N", 0.8333, 1.0, 0.2295], ["N", 0.6667, 0.1667, 0.2295], ["N", 0.8333, 0.5, 0.2295], ["N", 0.0, 0.8333, 0.2295], ["N", 1.0, 0.3333, 0.2295], ["H", 0.3333, 1.0, 0.2507], ["H", 0.1667, 0.1667, 0.2507], ["H", 0.3333, 0.5, 0.2507], ["H", 0.5, 0.8333, 0.2507], ["H", 0.6667, 0.6667, 0.2507], ["H", 0.6667, 0.1667, 0.2507], ["H", 0.8333, 0.5, 0.2507], ["H", 0.0, 0.8333, 0.2507], ["H", 1.0, 0.3333, 0.2507], ["O", 0.9211, 0.2211, 0.8263], ["O", 0.9183, 0.4126, 0.6717], ["O", 0.0652, 0.5174, 0.779], ["O", 0.4469, 0.2717, 0.7221], ["O", 0.8478, 0.5943, 0.7952], ["O", 0.6909, 0.1433, 0.6583], ["Ga", 0.8365, 0.336, 0.6386], ["O", 0.0001, 0.49, 0.9627], ["O", 0.7539, 0.1429, 0.8791], ["O", 0.4078, 0.6129, 0.7191], ["Ga", 0.515, 0.9219, 0.7958], ["O", 0.7983, 0.7991, 0.8168], ["O", 0.9662, 0.7916, 0.8685], ["O", 0.367, 0.1517, 0.6202], ["Ga", 0.2357, 0.846, 0.8405], ["Ga", 0.6729, 0.5048, 0.7774], ["Ga", 0.2865, 0.8857, 0.7495], ["O", 0.6035, 0.0882, 0.7759], ["Ga", 0.327, 0.0494, 0.9405], ["O", 0.2279, 0.5437, 0.6693], ["O", 0.8321, 0.6456, 0.9643], ["O", 0.5506, 0.446, 0.8084], ["Ga", 0.1739, 0.4551, 0.7626], ["O", 0.6534, 0.644, 0.7609], ["O", 0.8739, 0.5246, 0.91], ["Ga", 0.5015, 0.6906, 0.7534], ["O", 0.6371, 0.8509, 0.7246], ["Ga", 0.6799, 0.6464, 0.9431], ["O", 0.4533, 0.9951, 0.9566], ["O", 0.4903, 0.6602, 0.8311], ["O", 0.2476, 0.0086, 0.8534], ["O", 0.5335, 0.6931, 0.6625], ["Ga", 0.0112, 0.8606, 0.9415], ["O", 0.2824, 0.9608, 0.7134], ["O", 0.8367, 0.7729, 0.6667], ["O", 0.9428, 0.0737, 0.912], ["O", 0.2866, 0.7514, 0.8663], ["Ga", 0.3447, 0.5056, 0.6434], ["O", 0.3503, 0.0754, 0.7621], ["O", 0.1784, 0.3409, 0.9641], ["O", 0.8158, 0.1333, 0.9625], ["Ga", 0.1107, 0.2396, 0.9038], ["Ga", 0.6277, 0.3948, 0.8386], ["O", 0.4168, 0.8347, 0.7567], ["O", 0.3266, 0.3786, 0.6768], ["Ga", 0.8517, 0.5027, 0.9467], ["O", 0.2647, 0.2785, 0.8199], ["O", 0.8411, 0.1308, 0.7481], ["Ga", 0.4523, 0.0236, 0.6942], ["Sr", 0.4143, 0.8046, 0.9209], ["Ga", 0.7772, 0.9971, 0.8898], ["O", 0.0873, 0.2738, 0.779], ["O", 0.1648, 0.0727, 0.669], ["O", 0.4717, 0.3192, 0.8629], ["O", 0.1022, 0.3959, 0.9109], ["Ga", 0.0987, 0.9642, 0.8801], ["Ga", 0.7753, 0.8132, 0.7789], ["O", 0.7258, 0.8395, 0.8713], ["O", 0.4758, 0.9755, 0.6214], ["O", 0.6882, 0.2762, 0.8284], ["O", 0.0465, 0.0379, 0.6207], ["Ga", 0.3979, 0.4815, 0.8107], ["Ga", 0.747, 0.1589, 0.8424], ["Ga", 0.0965, 0.1758, 0.6499], ["Ga", 0.2941, 0.1958, 0.8496], ["Ga", 0.484, 0.3428, 0.9019], ["Ga", 0.9983, 0.115, 0.7551], ["O", 0.1009, 0.7791, 0.7545], ["O", 0.4592, 0.1614, 0.6717], ["Ga", 0.8163, 0.9841, 0.9455], ["O", 0.8065, 0.6419, 0.6212], ["O", 0.0608, 0.7136, 0.6712], ["O", 0.933, 0.9304, 0.7621], ["O", 0.9318, 0.1224, 0.668], ["O", 0.5041, 0.5212, 0.6243], ["Ga", 0.6648, 0.6236, 0.6517], ["O", 0.352, 0.6677, 0.622], ["O", 0.5905, 0.1022, 0.7218], ["O", 0.3221, 0.1817, 0.9642], ["O", 0.2987, 0.6343, 0.9577], ["O", 0.996, 0.5059, 0.6226], ["Ga", 0.1018, 0.2965, 0.8181], ["Ga", 0.3278, 0.6671, 0.8378], ["Ga", 0.518, 0.7624, 0.696], ["O", 0.7601, 0.5601, 0.8546], ["O", 0.698, 0.349, 0.9614], ["O", 0.6219, 0.5276, 0.9104], ["Ga", 0.6648, 0.8215, 0.8366], ["O", 0.6228, 0.847, 0.7788], ["Ga", 0.34, 0.3483, 0.9511], ["O", 0.6297, 0.477, 0.6741], ["O", 0.4609, 0.8759, 0.6772], ["O", 0.674, 0.8938, 0.6234], ["O", 0.1299, 0.8405, 0.6221], ["Ga", 0.9556, 0.7394, 0.6449], ["O", 0.2301, 0.484, 0.8265], ["O", 0.1595, 0.8643, 0.9614], ["O", 0.3118, 0.3251, 0.9137], ["O", 0.5059, 0.5021, 0.9628], ["O", 0.636, 0.9728, 0.828], ["O", 0.1926, 0.3378, 0.6258], ["Ga", 0.6487, 0.9961, 0.7463], ["Sr", 0.0021, 0.8626, 0.7064], ["Ga", 0.7873, 0.059, 0.6431], ["O", 0.3449, 0.8171, 0.8136], ["Ga", 0.2771, 0.1228, 0.7305], ["O", 0.9705, 0.9771, 0.9626], ["Ga", 0.8903, 0.7072, 0.8317], ["O", 0.1157, 0.1191, 0.7273], ["O", 0.3623, 0.5348, 0.7748], ["Ga", 0.1403, 0.4701, 0.9453], ["Ga", 0.4694, 0.3332, 0.6852], ["O", 0.1606, 0.9662, 0.9157], ["O", 0.1202, 0.3996, 0.7265], ["Sr", 0.8382, 0.3038, 0.7852], ["O", 0.8463, 0.772, 0.92], ["Ga", 0.2585, 0.4638, 0.701], ["Ga", 0.0372, 0.6652, 0.7844], ["Sr", 0.8579, 0.2349, 0.7027], ["Ga", 0.5377, 0.1905, 0.7508], ["O", 0.0723, 0.7512, 0.8201], ["Ga", 0.0786, 0.5666, 0.6597], ["O", 0.6629, 0.9449, 0.9209], ["O", 0.8725, 0.2066, 0.6182], ["Ga", 0.202, 0.0186, 0.6362], ["O", 0.6741, 0.3147, 0.6211], ["O", 0.4635, 0.1774, 0.915], ["O", 0.6817, 0.7997, 0.9619], ["O", 0.1378, 0.1508, 0.8724], ["Ga", 0.5356, 0.1519, 0.6383], ["Sr", 0.686, 0.1848, 0.9261], ["Ga", 0.8185, 0.6363, 0.8916], ["Ga", 0.4898, 0.8265, 0.6398], ["O", 0.6776, 0.3623, 0.7603]]}, "definitions": "The barrier for holes is the channel's valence edge less the insulator's, and that for electrons is the insulator's conduction edge less the channel's. By our own rule, the glass's valence edge passes over one filled level for every 20 anions, which in oxides usually puts it 0.2 to 0.7 eV under the highest, and with nitrogen can put it further. Its conduction edge passes over up to as many empty levels that are spread over fewer than ten atoms.", "run_times": ["r²SCAN and HSE06 on the channel's crystal (4 atoms): 11 s on 16 vCPUs (Intel Xeon).", "melt, quench and vibrations of the glass with PET-MAD, 6 runs (120 atoms): 3,302 to 3,759 s each on 4 vCPUs (AMD EPYC).", "r²SCAN relaxation of the glass in the DFT code, 6 runs (120 atoms): 122 to 417 s each on 16 vCPUs (AMD EPYC, Intel Xeon).", "levels of the glass in the DFT code, once with HSE06 and twice with dielectric-dependent PBE0, 6 runs (120 atoms): 398 to 7,417 s each on 16 vCPUs (AMD EPYC, Intel Xeon).", "melt and quench of the insulator on the channel with PET-MAD, 10 runs (302 atoms): 1,007 to 2,652 s each on 16 vCPUs (AMD EPYC, Intel Xeon).", "r²SCAN relaxation of the stack in the DFT code, 10 runs (392 atoms): 296 to 719 s each on 16 vCPUs (AMD EPYC, Intel Xeon)."]}